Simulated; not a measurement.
{"formula": "Sc2Au2SnSi", "space_group": "Pm", "property": "electric field gradients and quadrupole couplings", "method": {"name": "r²SCAN", "program": "dft", "known_error": "These runs use's own PAW data, which differ from the ground state's."}, "notes": ["The gradients are for atoms at rest. Vzz is the tensor's principal value of largest size. A coupling is the size of eQVzz/h, for the isotope's tabulated quadrupole moment Q (Stone, IAEA, INDC(NDS)-0833, 2021). A site's number counts its element's sites in the structure's order.", "Spin–orbit coupling is left out, which can move the gradients at and beside Au and Sn. In our tests it moved some heavy elements' by next to nothing, and Bi's in Bi₂Se₃ by over half.", "The remaining notes are on the crystal's structure and ground state.", "The ground state's band edges weren't searched for again with spin–orbit coupling, so its gap with that may be too wide. The ground state's two gaps alone don't show whether spin–orbit coupling has inverted the bands.", "In an intermetallic compound, boride, carbide or silicide of a transition metal, the gap in r²SCAN can be too wide as well as too narrow.", "With spin–orbit coupling a gap in r²SCAN is usually too narrow, unless the bands are inverted, so it needn't be nearer the real one than the gap without."], "caution": "Some of these results are doubtful; see the notes after them.", "values": {"sites": {"Sc1": {"Vzz_1e21_V_per_m2": 0.35, "asymmetry": 0.18, "isotope": "45Sc", "quadrupole_coupling_size_MHz": 1.87, "highest_NQR_line_MHz": 0.4}, "Sc2": {"Vzz_1e21_V_per_m2": 0.25, "asymmetry": 0.04, "isotope": "45Sc", "quadrupole_coupling_size_MHz": 1.35, "highest_NQR_line_MHz": 0.29}, "Sc3": {"Vzz_1e21_V_per_m2": -0.057, "asymmetry": 0.08, "isotope": "45Sc", "quadrupole_coupling_size_MHz": 0.304, "highest_NQR_line_MHz": 0.065}, "Sc4": {"Vzz_1e21_V_per_m2": 0.131, "asymmetry": 0.09, "isotope": "45Sc", "quadrupole_coupling_size_MHz": 0.699, "highest_NQR_line_MHz": 0.15}, "Sc5": {"Vzz_1e21_V_per_m2": 0.3, "asymmetry": 0.56, "isotope": "45Sc", "quadrupole_coupling_size_MHz": 1.61, "highest_NQR_line_MHz": 0.335}, "Sc6": {"Vzz_1e21_V_per_m2": 0.67, "asymmetry": 0.23, "isotope": "45Sc", "quadrupole_coupling_size_MHz": 3.56, "highest_NQR_line_MHz": 0.758}, "Sc7": {"Vzz_1e21_V_per_m2": 0.166, "asymmetry": 0.73, "isotope": "45Sc", "quadrupole_coupling_size_MHz": 0.882, "highest_NQR_line_MHz": 0.178}, "Sc8": {"Vzz_1e21_V_per_m2": -0.175, "asymmetry": 0.05, "isotope": "45Sc", "quadrupole_coupling_size_MHz": 0.93, "highest_NQR_line_MHz": 0.199}, "Au1": {"Vzz_1e21_V_per_m2": 6.12, "asymmetry": 0.7, "Vzz_axis": "along its bonds to Sc and Sn", "isotope": "197Au", "quadrupole_coupling_size_MHz": 80.9, "highest_NQR_line_MHz": 43.6}, "Au2": {"Vzz_1e21_V_per_m2": 5.25, "asymmetry": 0.32, "Vzz_axis": "along its bonds to Sc and Sn", "isotope": "197Au", "quadrupole_coupling_size_MHz": 69.5, "highest_NQR_line_MHz": 35.3}, "Au3": {"Vzz_1e21_V_per_m2": -6.66, "asymmetry": 0.97, "Vzz_axis": "along b", "isotope": "197Au", "quadrupole_coupling_size_MHz": 88.0, "highest_NQR_line_MHz": 50.4}, "Au4": {"Vzz_1e21_V_per_m2": 2.54, "asymmetry": 0.38, "Vzz_axis": "at 58° to its shortest bond (to Sn)", "isotope": "197Au", "quadrupole_coupling_size_MHz": 33.6, "highest_NQR_line_MHz": 17.2}, "Au5": {"Vzz_1e21_V_per_m2": 4.6, "asymmetry": 0.0, "Vzz_axis": "along c (along its bonds to Sc and Sn)", "isotope": "197Au", "quadrupole_coupling_size_MHz": 60.8, "highest_NQR_line_MHz": 30.4}, "Au6": {"Vzz_1e21_V_per_m2": -4.83, "asymmetry": 0.18, "Vzz_axis": "along c (along its bonds to Sc and Si)", "isotope": "197Au", "quadrupole_coupling_size_MHz": 63.9, "highest_NQR_line_MHz": 32.1}, "Au7": {"Vzz_1e21_V_per_m2": -7.98, "asymmetry": 0.86, "Vzz_axis": "at 17° to its shortest bond (to Si)", "isotope": "197Au", "quadrupole_coupling_size_MHz": 106, "highest_NQR_line_MHz": 58.9}, "Au8": {"Vzz_1e21_V_per_m2": -7.51, "asymmetry": 0.52, "Vzz_axis": "towards a neighbouring Si", "isotope": "197Au", "quadrupole_coupling_size_MHz": 99.3, "highest_NQR_line_MHz": 51.9}, "Sn1": {"Vzz_1e21_V_per_m2": 2.31, "asymmetry": 0.03}, "Sn2": {"Vzz_1e21_V_per_m2": 2.91, "asymmetry": 0.87}, "Sn3": {"Vzz_1e21_V_per_m2": 0.57, "asymmetry": 0.2}, "Sn4": {"Vzz_1e21_V_per_m2": -2.1, "asymmetry": 0.94}, "Si1": {"Vzz_1e21_V_per_m2": -0.59, "asymmetry": 0.71}, "Si2": {"Vzz_1e21_V_per_m2": -0.74, "asymmetry": 0.01}, "Si3": {"Vzz_1e21_V_per_m2": -0.34, "asymmetry": 0.39}, "Si4": {"Vzz_1e21_V_per_m2": -0.52, "asymmetry": 0.34}}}, "structure": {"cell": {"a": 10.932, "b": 4.467, "c": 10.933, "beta": 109.47}, "sites": [["Sc", "1a", 0, 0, 0], ["Sc", "1a", 0.2444, 0, 0.7324], ["Sc", "1a", 0.4879, 0, 0.486], ["Sc", "1a", 0.7358, 0, 0.2387], ["Sc", "1b", 0.1175, 0.5, 0.3666], ["Sc", "1b", 0.3679, 0.5, 0.1181], ["Sc", "1b", 0.6248, 0.5, 0.8664], ["Sc", "1b", 0.8596, 0.5, 0.608], ["Au", "1a", 0.2472, 0, 0.4862], ["Au", "1a", 0.4885, 0, 0.2448], ["Au", "1a", 0.7554, 0, 0.0007], ["Au", "1a", 0.992, 0, 0.7398], ["Au", "1b", 0.1209, 0.5, 0.1261], ["Au", "1b", 0.37, 0.5, 0.8524], ["Au", "1b", 0.6053, 0.5, 0.6043], ["Au", "1b", 0.8552, 0.5, 0.353], ["Sn", "1a", 0.4938, 0, 0.9883], ["Sn", "1a", 0.7407, 0, 0.7393], ["Sn", "1a", 0.9891, 0, 0.4861], ["Sn", "1b", 0.1196, 0.5, 0.8662], ["Si", "1a", 0.2431, 0, 0.2424], ["Si", "1b", 0.3671, 0.5, 0.6111], ["Si", "1b", 0.6129, 0.5, 0.3628], ["Si", "1b", 0.8699, 0.5, 0.1174]], "relaxed_in": "r²SCAN", "starting_structure": "a calculated one from the Open Quantum Materials Database"}, "ground_state": {"method": "r²SCAN", "program": "dft", "energy_above_hull_meV_per_atom": 50, "magnetic_order": "none"}, "notes_on_the_results": {"notes": ["By Löwdin's projections in the DFT code, Au3's d orbitals hold 9.50 electrons, and dxy + dx²−y² − (dxz + dyz)/2 − dz² is 0.00, with z along the axis of Vzz; Au7's d orbitals hold 9.50 electrons, and dxy + dx²−y² − (dxz + dyz)/2 − dz² is 0.00, with z along the axis of Vzz; Au8's d orbitals hold 9.50 electrons, and dxy + dx²−y² − (dxz + dyz)/2 − dz² is 0.00, with z along the axis of Vzz. These counts move charge from anions to cations, so they compare only between sites with like neighbours, and to about 0.03 electron. A positive imbalance makes Vzz more positive, but uneven p orbitals, which aren't counted, often outweigh it.", "The gradient at Au1, Au2, Au3, Au4, Au5, Au6, Au7 and Au8 is less sure than the known error says. Those of linear gold(I) were 11 to 38% too small, and those of square-planar gold(III) up to 1.9 mm/s off, most of all where the measured one is near zero.", "Where the asymmetry is near 1, Vzz's sign and axis say little."]}, "run_times": {"this_property": ["r²SCAN single point with electric field gradients (24 atoms, 84 k-points): 71 s on 4 vCPUs (Intel Xeon).", "r²SCAN single point (24 atoms, 84 k-points): 46 s on 16 vCPUs (Intel Xeon).", "Together these used 17 vCPU-minutes."]}}